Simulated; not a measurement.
{"formula": "Ca5Pu3N8", "space_group": "R-3m", "property": "relaxed structure and formation energy", "method": {"name": "r²SCAN", "program": "dft", "known_error": "On compounds of Pa to Cm in our tests, with or without rVV10, it missed over 50 measured formation enthalpies by 0.07 to 0.08 eV per atom and 147 volumes by 2.2% on average."}, "notes": ["A learned potential took the relaxation's first steps, and DFT finished it. No distortion of lower symmetry was looked for, except any that an order of spins or orbitals brings, so the crystal may be unstable against one.", "The values with spin–orbit coupling rest on a further run, with no atom moved and the spins started along c. All the others leave it out. With Pa to Cm we haven't tested the coupling's effect on the formation energy against measurement, and it can differ much between functionals and between programs.", "The hull is built from a list of measured and predicted phases of these elements, in the same method. Most of those were relaxed by a learned potential and then loosely by DFT, which in a few left the potential's cell as it was.", "In our tests the cohesive energies of Th to Cm missed by up to 1 eV per atom.", "The density takes Pu's mass number as 244.", "A label such as Ca1 counts that element's sites, in the structure's order.", "The formation energy is relative to fcc Ca, distorted δ-Pu (not its usual form, antiferromagnetic in r²SCAN, unlike the real metal) and N₂ molecules.", "Our list of phases has no other structure of this formula, so none was compared.", "A partly filled 5f shell has several states in r²SCAN, and a calculation can end in one that is up to 0.1 eV per atom above the lowest, with another gap and another ranking of the magnetic orders. In our tests, r²SCAN's volumes for metals with moments on plutonium ran from 6% too small to 10% too large.", "The moments on plutonium are the spins alone, without the orbital moment, which opposes the spin and is usually as large or larger. The real moments on plutonium, and their order, may be quite different, and in many such metals they vanish.", "Plutonium has no stable isotope, so this crystal is radioactive.", "r²SCAN can give a metal moments that are too large, or that the real one lacks, and can choose the wrong order."], "caution": "Some of these results are doubtful; see the notes after them.", "structure": {"cell": {"a": 6.954, "c": 16.965}, "sites": [["Ca", "3a", 0, 0, 0], ["Ca", "3b", 0, 0, 0.5], ["Ca", "9d", 0.5, 0, 0.5], ["Pu", "9e", 0.5, 0, 0], ["N", "6c", 0, 0, 0.2586], ["N", "18h", 0.1555, 0.8445, 0.5946]], "relaxed_in": "r²SCAN", "before_relaxation": {"source": "a calculated one from the Alexandria database", "space_group": "R-3m", "cell": {"a": 6.968, "c": 16.977}, "sites": [["Ca", "3a", 0, 0, 0], ["Ca", "3b", 0, 0, 0.5], ["Ca", "9d", 0.5, 0, 0.5], ["Pu", "9e", 0.5, 0, 0], ["N", "6c", 0, 0, 0.2587], ["N", "18h", 0.1545, 0.8455, 0.5957]]}}, "values": {"formation_energy_eV_per_atom": -1.356, "energy_above_hull_meV_per_atom": 2, "cohesive_energy_eV_per_atom": 5.01, "band_gap_eV": 0.0, "states_at_fermi_level_per_eV_per_atom": 0.15, "unenhanced_sommerfeld_coefficient_mJ_per_K2_per_mol_of_atoms": 0.34, "density_g_per_cm3": 7.33, "volume_Å3_per_atom": 14.8, "magnetic_order": "ferromagnetic", "kind_of_order_is_decided_in_this_method": false, "net_moment_μB_per_formula_unit": 10.0, "formation_energy_with_spin_orbit_eV_per_atom": -1.406, "band_gap_with_spin_orbit_eV": 0.0, "states_at_fermi_level_with_spin_orbit_per_eV_per_atom": 0.21, "dimensions_of_bonding": 3, "is_polar": false, "nearest_neighbours_Å": {"Pu–N": 2.3, "Ca–N": 2.47}, "neighbours": {"Ca1": "6 N at 2.47 Å [CaN₆ octahedron, angles 82 to 98°]", "Ca2": "6 N at 2.47 Å [CaN₆ octahedron, angles 82 to 98°]", "Ca3": "6 N (2 at 2.54 and 4 at 2.63 Å) [CaN₆ octahedron, angles 85 to 95°]", "Pu": "6 N (4 at 2.30 and 2 at 2.37 Å), 8 Ca (6 at 3.47 and 2 at 3.48 Å) and 4 Pu at 3.48 Å [PuN₆ octahedron, angles 84 to 96°]", "N1": "3 Pu at 2.37 Å and 3 Ca at 2.54 Å", "N2": "2 Pu at 2.30 Å and 4 Ca (2 at 2.47 and 2 at 2.63 Å)"}, "shortest_distances_of_other_pairs_Å": {"Ca–Ca": 3.47}, "lowest_mixture_of_other_formulas": [{"formula": "CaPuN2", "space_group": "R-3m", "share_of_atoms": 0.5, "formation_energy_eV_per_atom": -1.448, "structure_is_from": "Alexandria"}, {"formula": "Ca3PuN4", "space_group": "I4/mmm", "share_of_atoms": 0.5, "formation_energy_eV_per_atom": -1.268, "structure_is_by_analogy": true}], "energy_above_that_mixture_meV_per_atom": 2}, "notes_on_the_results": {"notes": ["The states at the Fermi level are averaged over about 0.1 eV. Its bands overlap so little that this average may be what gives it most of them, so they and the Sommerfeld coefficient are only rough.", "Through their 6 N, Ca1 and Ca2 each share edges with 6 Ca and 6 Pu, and corners with 6 Ca (Ca–N–Ca 169°). Through its 6 N, Ca3 shares edges with 8 Ca and 4 Pu, and corners with 6 Pu. Through its 6 N, Pu shares edges with 8 Ca and 4 Pu, and corners with 6 Ca.", "The relaxed crystal is itself among the listed phases, one from Alexandria.", "The magnetic order is undecided, since the lowest states are too close to rank with confidence.", "It has no gap, as the valence and conduction bands overlap, by at least 0.07 eV. DFT can miss strong correlation in the 5f bands of plutonium, so the real states at the Fermi level may be quite different.", "With spin–orbit coupling it has no gap, as the valence and conduction bands, of both spins together, overlap by at least 0.11 eV. Without it there is none, as they overlap by at least 0.07 eV. The two overlaps come from different k-points, so a change in them needn't all be the coupling's.", "Its bands, in r²SCAN, touch or overlap only slightly, and that functional can close a real gap."]}, "run_times": {"relaxation_and_ground_state": ["The learned potential PET-OMat, first guess at the structure, which DFT may not use (16 atoms): 8 s on 4 vCPUs (Intel Xeon).", "r²SCAN single point, 2 runs (16 atoms, spin-polarised): 56 s (50 k-points) and 58 s (5×5×5 k-mesh, light settings) on 4 vCPUs (Intel Xeon).", "r²SCAN single point, 15 runs (spin-polarised): from 22 s (16 atoms, 196 k-points, light settings) to 20 min (32 atoms, 192 k-points) on 16 vCPUs, summing to 98 min.", "r²SCAN relaxation, 5 runs (spin-polarised): from 2.1 min (16 atoms, 7×7×7 k-mesh, 5 steps) to 4.1 min (32 atoms, 49 k-points, 10 steps) on 16 vCPUs, summing to 16 min.", "r²SCAN single point with band energies, 4 runs (16 atoms, 484 k-points, spin-polarised): from 4.1 min (bands at 111 k-points) to 6.1 min (bands at 361 k-points) on 16 vCPUs (Intel Xeon), summing to 19 min.", "r²SCAN single point with density of states (16 atoms, 108 k-points, 864-point k-mesh for the density of states, spin-polarised): 33 s on 16 vCPUs (AMD EPYC).", "r²SCAN+SOC single point with density of states (16 atoms, 108 k-points, 864-point k-mesh for the density of states): 3.4 min on 16 vCPUs (AMD EPYC).", "r²SCAN+SOC single point with band energies (16 atoms, 108 k-points, bands at 13 k-points): 3.8 min on 16 vCPUs (Intel Xeon).", "Together these used 38 vCPU-hours."]}}